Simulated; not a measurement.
{"formula": "P", "space_group": "Amm2", "property": "refractive index and optical absorption", "method": {"name": "r²SCAN+rVV10 by independent particles, moved to HSE06's gap, without excitons, local fields, phonons or spin–orbit coupling", "program": "dft", "known_error": "In our tests on 54 crystals with direct gaps over 1.2 eV, it missed the refractive index measured below the gap by 3% on average, while Abbe numbers were about a quarter too high, and absorption near the edge was often only half the measured."}, "notes": ["Local fields would lower the index and the absorption most for light polarised perpendicular to its chains.", "The onsets share the error of HSE06's gap. In our tests on 150 semiconductors to which it gave 1 to 4 eV, HSE06 missed the measured gap by 0.3 eV on average, and was up to about 1 eV too narrow in ionic ones.", "Coordinates of k are in the reciprocal axes of the conventional cell."], "caution": "Some of these results are doubtful; see the notes after them.", "values": {"refractive_index_at_long_wavelengths": 3.07, "electronic_permittivity": 9.45, "refractive_index_at_589_nm": 3.58, "refractive_index_at_589_nm_by_polarisation": {"along a": 3.89, "along b": 3.5, "along c": 3.34}, "birefringence_at_long_wavelengths": 0.344, "birefringence_at_589_nm": 0.544, "abbe_number": null, "onset_of_direct_absorption_at_1_per_μm_eV": 1.94, "onset_above_band_gap_eV": 0.41, "onset_of_direct_absorption_at_10_per_μm_eV": 2.32, "direct_absorption_at_589_nm_per_μm": 3.6, "efficiency_of_an_ideal_solar_cell_0.5_μm_thick_by_direct_absorption_percent": 19.1}, "measured": ["Measured on P (yellow, I-43m): refractive index 2.1168.", "Measured on P (tetragonal red (red P-IV)): refractive index 2.72 (single crystal, in the basal plane).", "Measured on P (phase not stated): refractive index 3.2 (at 589 nm, along c, uniaxial form, second listing).", "Measured on P (yellow, I-43m): refractive index 2.1442 (at 589 nm, 298 K).", "Measured on P (phase not stated): refractive index 3.15 (at 589 nm, along c, uniaxial form).", "Measured on P (white, I-43m): refractive index 2.144 (at 589 nm, 298 K).", "Measured on P (tetragonal): refractive index 3.15 (at 589 nm, along c).", "Measured on P (black phosphorus, Cmce): size of the birefringence 0.245 (at 520 nm)."], "structure": {"cell": {"a": 3.251, "b": 9.983, "c": 7.926}, "sites": [["P", "2a", 0, 0, 0], ["P", "2b", 0.5, 0, 0.1762], ["P", "4d", 0, 0.1173, 0.5223], ["P", "4e", 0.5, 0.1759, 0.3511]], "relaxed_in": "r²SCAN+rVV10", "starting_structure": "a calculated one from the Alexandria database"}, "ground_state": {"method": "r²SCAN+rVV10", "program": "dft", "energy_above_hull_meV_per_atom": 61, "magnetic_order": "none"}, "notes_on_the_results": {"notes": ["Every transition is moved up by 0.52 eV, which makes the least direct gap 1.78 eV, as in HSE06. The band gap in HSE06 is 1.53 eV, and without phonons nothing is absorbed between the two.", "The transition across r²SCAN+rVV10's least direct gap, at a point near k = (0.32, 0, 0), is weak: its Kane energy 2|p|²/m is 0.30 eV, as a mean over polarisations (0.00 along a, 0.91 along b and 0.00 along c). The first transition at that point whose mean Kane energy is 1 eV or more lies 1.16 eV higher.", "Some polarisation reaches 1 per μm at 1.83 eV, and at 2.18 eV all of them do, a spread of 0.35 eV. By axis, it is first reached at 1.93 eV along a, 1.83 eV along b and 2.18 eV along c.", "Up to 9 eV, the mean ε₂, smoothed by 0.1 eV, has a peak of 18 at 5.8 eV.", "Light of 589 nm lies above the direct gap, so the index there is the real part of a complex one, which we haven't tested and which can change fast with the wavelength. The mean index rises by 0.1302 from 656 to 486 nm, for an Abbe number of 19.9, which doesn't count, since the crystal absorbs at or near those wavelengths.", "Sunlight (AM1.5G) offers 27.9 mA/cm² above the band gap of 1.53 eV, of which a film 500 nm thick on a mirror, with no reflection at its front, absorbs 17.0 by direct transitions. With only the radiative loss of a perfect absorber with that gap, a film's efficiency would be 19.1%.", "The remaining notes are on the crystal's structure and ground state.", "The crystal's relaxation moved far from the starting structure.", "The crystal lies 61 meV per atom above another structure of this formula, in space group P2/c, whose strongest bonds, judged by their lengths, form layers.", "At its size, the gap in r²SCAN+rVV10 is typically 20 to 40% too narrow, by our tests, and can be under half the real one."]}, "run_times": {"this_property": ["HSE06 single point with band energies (6 atoms, 128 k-points, bands at 6 k-points): 13 s on 16 vCPUs (AMD EPYC).", "r²SCAN+rVV10 single point with independent-particle optics (6 atoms, 144 k-points, 72-point k-mesh for the optics, 40 bands, k·p interpolation between the k-points): 22 s on 4 vCPUs (AMD EPYC).", "r²SCAN+rVV10 single point with independent-particle optics (6 atoms, 144 k-points, 1 k-point for the optics, 10 empty bands): 13 s on 4 vCPUs (AMD EPYC).", "Together these used 5.8 vCPU-minutes."]}}